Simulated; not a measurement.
{"formula": "LaMgCu10", "space_group": "Pmmm", "property": "Bader charges", "method": {"name": "r²SCAN, with Bader's analysis of the density", "program": "our DFT code", "known_error": "In our tests on over 100 crystals, our DFT code's and VASP's mean charges of an element differed by 0.01 e in the median, and by about 0.3 e at most, in perchlorates, where our DFT code's match a calculation with all the electrons."}, "notes": ["Sites are numbered by element in the order of the structure's list, and are given only where an element's atoms differ by 0.05 e or more.", "A Bader charge is not an oxidation state: in a salt it's usually smaller, and in an alloy it also counts how the atoms share the space.", "Our own script averages the atoms' charges, and gives any maximum of the density on a bond between two like atoms of a non-metal or metalloid to those atoms.", "Electrons between the atoms, as in an electride, count as an atom's unless the density has a maximum there."], "structure": {"cell": {"a": 4.076, "b": 4.967, "c": 8.606}, "sites": [["La", "1a", 0, 0, 0], ["Mg", "1g", 0, 0.5, 0.5], ["Cu", "1d", 0.5, 0, 0.5], ["Cu", "1f", 0.5, 0.5, 0], ["Cu", "2q", 0, 0, 0.3466], ["Cu", "2r", 0, 0.5, 0.188], ["Cu", "4v", 0.5, 0.2521, 0.2573]], "relaxed_in": "r²SCAN", "starting_structure": "a calculated one from the Alexandria database"}, "values": {"mean_charges_e": {"La": 1.48, "Mg": 1.59, "Cu": -0.31}, "charges_of_unlike_sites_e": {"Cu1": -0.23, "Cu2": -0.28, "Cu3": -0.37, "Cu4": -0.39, "Cu5": -0.26}, "mean_basin_volumes_Å3": {"La": 20.6, "Mg": 6.7, "Cu": 14.7}}, "ground_state": {"method": "r²SCAN", "program": "our DFT code", "energy_above_hull_meV_per_atom": 37, "magnetic_order": "none"}, "run_times": {"this_property": ["Our DFT code, r²SCAN single point with Bader charges (12 atoms, 504 k-points): 53 s on 4 vCPUs (AMD EPYC)."]}}